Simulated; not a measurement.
{"material": "amorphous SiO₂/largely crystalline HfO₂ with an oxide layer of Sc", "family": "dipole layers between amorphous silica and largely crystalline hafnia", "design": {"dopant": "Sc", "codopant": null, "share": 50}, "added_cations_1e14_per_cm2": {"Sc": 7.26}, "method": "Learned potentials made this structure. NEP89 quenched the two films, and PET-MAD relaxed them, and then, with every mass set to 25 u, melted the middle of the stack at 5000 K, held it at 3200 K for 4.5 ps, cooled it to 1400 K in 9 ps and then to 100 K, and relaxed it. r²SCAN at 500 eV (PAW, Γ point, dipole correction) then relaxed it for up to 12 steps, towards 0.12 eV/Å. Atoms tagged 0 stayed where the potentials put them, and those tagged 2 moved as one body. The undoped stacks' and crystalline oxides' values were calculated beforehand in the DFT code, with the same PAW files. A threshold shift is the vacuum step of a blank, which is the same stack with a layer of HfO₂, less this stack's.", "check_against_measurements": "This method missed its check: for six elements, differences between mean shifts were 0.32 V off, where 0.25 was allowed and predicting no change gives 0.44. That supports a large change's direction, and not its size. The other quantities are unchecked. Measured with Sc alone, in other stacks: −0.05 V for a whole film of its oxide, with fixed charge taken out (Adachi et al., ECS Transactions 11(4), 157, 2007).", "limits": "There is no silicon channel, gate metal or fixed charge, and the layer was put at the interface by hand. The potentials have no explicit long-range electrostatics. PET-MAD's energies favour large dipoles more than r²SCAN's do, so it probably exaggerates differences between layers. The slab's free faces can set its gap. The melt's height is fixed by an assumed volume for each oxide, which the added thickness mostly repeats.", "note": "This is one small glass. Its step scatters from glass to glass by 0.6 to 1.2 V, depending on the layer, so only the mean of many is a prediction. A state's shares are as the DFT code divides it among the atoms, and another division would give other shares.", "zero_of_the_shifts": "The blank only adds HfO₂ to HfO₂, which should shift nothing, yet its vacuum step lies 0.26 ± 0.05 V from that of the stack with no layer, for an unknown cause. So the zero of these shifts is unsure by about that much, and those from the blank were mostly more negative than the measured ones. This layer's mean shift is negative from the blank and positive from the stack with no layer, so the calculation doesn't show which way it moves a threshold.", "threshold_shift_of_all_cells_V": {"mean": -0.062, "standard_error": 0.065, "cells": 127, "mean_from_the_stack_with_no_layer": 0.209}, "r2SCAN": {"vacuum_step_hafnia_less_silica_eV": -2.178, "slab_gap_eV": 3.854, "highest_filled_state_shares": {"Si": 0.03, "O": 0.94, "Hf": 0.0, "Sc": 0.03}, "lowest_empty_state_shares": {"Si": 0.0, "O": 0.39, "Hf": 0.61, "Sc": 0.0}, "threshold_shift_V": 0.157, "largest_force_left_eV_per_angstrom": 0.318, "dopants": {"Sc": {"effective_coordination_number": 4.21, "oxygen_bond_angstrom": 2.035, "share_of_its_oxygens_on_Si": 0.53, "share_of_its_oxygens_on_Hf": 0.6}}, "Si_O_Si_bridges": 40, "oxygens_on_one_Si": 16, "O_O_bonds": 0}, "structure_from_the_learned_potentials": {"cell_angstrom": [10.5, 10.5, 28.0], "elements": "Si O O Si O O Si O O O O O O O O O O O Si Si O Si O O O O Si Si O O Si O O Si Si O Si O Si Si O O O O Si Si O O O O O O O Si Si O O O Si Si Si O O Si O O O Si O O O Si O Hf Hf O Hf O O O Hf O O Hf O O O O O O Hf Hf Hf O O O O Hf O Hf Hf O O Hf Hf O O Hf O Hf Hf O Hf O Hf O Hf O O O O O Hf O O Hf O O O Hf O O O O O O O O O O O Hf O Hf O O Sc Sc O O O Sc O Sc Sc O Sc O Sc O O Sc O O", "tags": "11011001011100100110111101100100010001010000011110010010001101101000101011122212211221222112121122221112122112222112111122112212112121122122111211111111111111111111", "positions_angstrom": [[3.697, 9.243, 11.293], [3.819, 6.549, 9.755], [6.627, 9.704, 5.258], [7.535, 10.271, 11.743], [8.086, 3.014, 14.992], [6.718, 4.893, 7.452], [4.509, 2.993, 8.166], [5.884, 2.928, 9.009], [7.6, 8.615, 7.55], [6.309, 0.829, 11.596], [5.829, 5.782, 11.515], [7.596, 9.599, 10.241], [5.556, 5.339, 5.115], [1.045, 4.351, 5.776], [3.89, 9.784, 9.737], [8.348, 3.036, 8.116], [1.243, 9.675, 5.389], [7.56, 4.63, 10.022], [9.969, 4.591, 11.966], [0.204, 8.68, 6.166], [0.2, 9.506, 10.355], [5.597, 2.088, 12.274], [4.347, 2.612, 11.389], [0.485, 5.643, 12.753], [4.457, 6.346, 7.235], [6.643, 3.351, 12.271], [5.279, 6.967, 10.532], [7.862, 9.688, 6.335], [9.864, 2.401, 6.079], [10.488, 4.403, 10.408], [4.021, 10.445, 8.275], [7.293, 3.114, 5.667], [2.915, 6.08, 5.142], [0.523, 2.997, 9.694], [3.371, 5.82, 8.298], [4.822, 3.277, 6.586], [7.117, 3.914, 8.696], [8.851, 0.654, 12.257], [1.555, 5.878, 6.032], [7.068, 4.734, 11.555], [3.652, 4.265, 8.715], [3.831, 10.454, 5.155], [1.917, 5.953, 7.613], [3.85, 1.557, 8.364], [6.113, 4.17, 6.114], [2.895, 3.213, 11.678], [6.405, 7.341, 9.448], [9.069, 7.646, 9.387], [4.981, 8.241, 11.458], [1.891, 1.73, 6.008], [5.171, 9.845, 7.293], [2.764, 4.782, 11.936], [8.015, 0.734, 6.824], [0.844, 2.901, 6.512], [6.098, 5.899, 15.756], [9.223, 9.119, 5.657], [2.683, 10.059, 7.44], [0.941, 3.118, 8.126], [0.069, 8.305, 9.287], [7.646, 8.357, 9.167], [2.395, 0.167, 5.953], [10.262, 3.167, 12.698], [10.374, 9.328, 17.139], [8.362, 2.306, 6.645], [1.022, 7.087, 9.688], [4.749, 7.971, 5.236], [0.517, 7.113, 5.774], [4.431, 6.442, 5.621], [5.008, 9.241, 17.129], [0.293, 8.938, 7.773], [10.063, 1.773, 9.965], [5.069, 9.499, 5.694], [0.039, 7.455, 19.012], [6.162, 2.136, 18.642], [8.697, 0.392, 17.382], [3.647, 9.176, 21.065], [4.765, 7.428, 21.354], [6.13, 0.425, 22.827], [10.126, 5.61, 17.151], [3.646, 5.681, 21.066], [4.762, 0.427, 21.352], [9.481, 7.976, 15.185], [2.72, 8.892, 17.95], [7.428, 9.17, 22.455], [3.647, 2.179, 21.064], [7.705, 9.036, 16.984], [8.898, 5.674, 21.066], [6.174, 2.171, 20.868], [8.572, 0.421, 22.877], [2.422, 2.676, 13.197], [9.126, 7.432, 17.179], [2.18, 9.175, 22.459], [0.992, 5.529, 18.677], [3.323, 3.928, 22.878], [5.473, 7.292, 15.264], [4.61, 2.266, 17.101], [8.572, 3.919, 22.876], [4.762, 3.929, 21.352], [8.577, 7.422, 22.883], [7.425, 2.17, 22.453], [3.691, 0.305, 17.448], [7.677, 7.216, 18.678], [2.658, 6.166, 17.771], [2.177, 2.177, 22.454], [3.666, 7.593, 16.632], [0.881, 3.927, 22.828], [8.899, 9.17, 21.065], [1.032, 9.366, 18.796], [2.07, 0.753, 18.567], [10.016, 7.422, 21.357], [10.012, 3.922, 21.353], [0.928, 9.166, 20.875], [7.427, 5.671, 22.455], [10.133, 0.404, 19.213], [6.347, 9.011, 18.676], [3.329, 7.429, 22.885], [0.696, 2.251, 18.778], [7.443, 3.941, 18.111], [7.042, 1.539, 16.889], [4.926, 0.474, 19.178], [6.176, 9.168, 20.871], [6.135, 7.422, 22.828], [1.466, 4.272, 14.068], [2.746, 0.267, 15.72], [6.131, 3.925, 22.826], [2.177, 5.677, 22.458], [2.229, 8.009, 15.383], [0.924, 2.171, 20.87], [10.221, 3.985, 19.309], [8.95, 3.943, 16.532], [6.175, 5.672, 20.87], [9.738, 2.196, 17.35], [0.925, 5.671, 20.872], [2.004, 3.686, 18.232], [8.876, 0.221, 15.251], [3.323, 0.428, 22.877], [8.896, 2.17, 21.062], [5.171, 5.778, 17.182], [0.886, 7.422, 22.833], [0.881, 0.427, 22.828], [7.441, 0.294, 18.967], [6.371, 5.614, 18.828], [5.154, 7.404, 19.266], [10.013, 0.421, 21.353], [5.057, 3.936, 19.213], [0.093, 3.525, 15.259], [0.173, 0.582, 11.373], [2.868, 0.813, 13.844], [8.475, 5.173, 12.238], [5.73, 4.479, 15.12], [2.455, 8.31, 11.723], [9.523, 1.797, 14.055], [2.788, 4.63, 15.43], [3.616, 4.261, 17.172], [0.696, 9.24, 15.136], [3.622, 10.496, 12.281], [6.109, 2.581, 15.356], [5.151, 1.751, 13.819], [1.882, 6.545, 11.286], [0.802, 0.325, 13.681], [1.875, 2.567, 10.587], [7.817, 9.031, 14.8], [7.699, 5.94, 16.208], [7.333, 9.22, 12.953]]}, "structure_after_r2SCAN": {"cell_angstrom": [10.5, 10.5, 28.0], "elements": "Si O O Si O O Si O O O O O O O O O O O Si Si O Si O O O O Si Si O O Si O O Si Si O Si O Si Si O O O O Si Si O O O O O O O Si Si O O O Si Si Si O O Si O O O Si O O O Si O Hf Hf O Hf O O O Hf O O Hf O O O O O O Hf Hf Hf O O O O Hf O Hf Hf O O Hf Hf O O Hf O Hf Hf O Hf O Hf O Hf O O O O O Hf O O Hf O O O Hf O O O O O O O O O O O Hf O Hf O O Sc Sc O O O Sc O Sc Sc O Sc O Sc O O Sc O O", "tags": "11011001011100100110111101100100010001010000011110010010001101101000101011122212211221222112121122221112122112222112111122112212112121122122111211111111111111111111", "positions_angstrom": [[3.668, 9.381, 11.289], [3.772, 6.588, 9.746], [6.627, 9.704, 5.258], [7.528, 10.446, 11.516], [8.267, 3.377, 14.73], [6.718, 4.893, 7.452], [4.509, 2.993, 8.166], [5.887, 2.928, 9.002], [7.6, 8.615, 7.55], [6.309, 1.015, 11.367], [5.811, 5.826, 11.512], [7.588, 9.729, 10.053], [5.556, 5.339, 5.115], [1.045, 4.351, 5.776], [3.968, 9.794, 9.732], [8.348, 3.036, 8.116], [1.243, 9.675, 5.389], [7.536, 4.664, 10.011], [9.995, 4.818, 11.884], [0.204, 8.68, 6.166], [-0.059, 9.408, 10.32], [5.616, 2.219, 12.149], [4.399, 2.879, 11.33], [0.499, 5.951, 12.568], [4.457, 6.346, 7.235], [6.729, 3.435, 12.294], [5.202, 7.006, 10.567], [7.862, 9.688, 6.335], [9.864, 2.401, 6.079], [10.399, 4.47, 10.33], [4.021, 10.445, 8.275], [7.293, 3.114, 5.667], [2.915, 6.08, 5.142], [0.568, 3.086, 9.701], [3.371, 5.82, 8.298], [4.822, 3.277, 6.586], [7.117, 3.914, 8.696], [8.834, 0.825, 12.044], [1.555, 5.878, 6.032], [7.093, 4.838, 11.544], [3.652, 4.265, 8.715], [3.831, 10.454, 5.155], [1.917, 5.953, 7.613], [3.85, 1.557, 8.364], [6.113, 4.17, 6.114], [2.958, 3.494, 11.653], [6.304, 7.466, 9.504], [8.965, 7.548, 9.348], [4.752, 8.179, 11.569], [1.891, 1.73, 6.008], [5.171, 9.845, 7.293], [2.822, 5.062, 11.951], [8.015, 0.734, 6.824], [0.844, 2.901, 6.512], [6.289, 6.328, 15.436], [9.223, 9.119, 5.657], [2.683, 10.059, 7.44], [0.941, 3.118, 8.126], [-0.052, 8.24, 9.23], [7.597, 8.378, 9.142], [2.395, 0.167, 5.953], [10.367, 3.482, 12.732], [10.366, 9.75, 16.852], [8.362, 2.306, 6.645], [0.964, 7.081, 9.652], [4.749, 7.971, 5.236], [0.517, 7.113, 5.774], [4.431, 6.442, 5.621], [4.982, 9.659, 16.79], [0.293, 8.938, 7.773], [10.254, 1.767, 9.995], [5.069, 9.499, 5.694], [-0.003, 7.915, 18.767], [6.153, 2.595, 18.325], [8.637, 0.808, 17.03], [3.585, 9.617, 20.748], [4.703, 7.868, 21.037], [6.068, 0.865, 22.509], [10.162, 6.107, 16.955], [3.584, 6.122, 20.748], [4.7, 0.867, 21.034], [9.444, 8.279, 15.003], [2.739, 9.31, 17.848], [7.366, 9.611, 22.138], [3.585, 2.619, 20.746], [7.684, 9.436, 16.788], [8.836, 6.114, 20.749], [6.112, 2.611, 20.551], [8.51, 0.861, 22.559], [2.498, 2.948, 13.17], [9.124, 7.857, 17.019], [2.118, 9.615, 22.141], [0.971, 5.928, 18.435], [3.261, 4.369, 22.561], [6.159, 7.771, 14.786], [4.568, 2.664, 16.836], [8.51, 4.36, 22.558], [4.7, 4.37, 21.034], [8.515, 7.863, 22.565], [7.363, 2.61, 22.135], [3.679, 0.751, 17.175], [7.637, 7.662, 18.507], [2.711, 6.537, 17.687], [2.115, 2.617, 22.136], [3.616, 7.998, 16.641], [0.819, 4.368, 22.51], [8.837, 9.611, 20.748], [0.981, 9.827, 18.512], [2.039, 1.182, 18.266], [9.954, 7.863, 21.04], [9.95, 4.362, 21.035], [0.866, 9.606, 20.557], [7.365, 6.112, 22.138], [10.086, 0.837, 18.92], [6.298, 9.476, 18.388], [3.267, 7.87, 22.567], [0.666, 2.666, 18.462], [7.396, 4.294, 17.981], [7.025, 2.015, 16.573], [4.883, 0.849, 18.887], [6.114, 9.609, 20.553], [6.073, 7.863, 22.511], [1.588, 4.66, 13.924], [2.586, 0.535, 15.538], [6.069, 4.366, 22.509], [2.115, 6.118, 22.14], [2.231, 8.295, 15.294], [0.862, 2.611, 20.553], [10.157, 4.39, 18.982], [9.067, 4.362, 16.276], [6.113, 6.113, 20.552], [9.767, 2.55, 17.007], [0.863, 6.111, 20.555], [1.968, 4.101, 17.958], [8.725, 0.533, 14.96], [3.261, 0.869, 22.559], [8.834, 2.61, 20.745], [5.196, 6.343, 16.748], [0.824, 7.862, 22.516], [0.819, 0.867, 22.51], [7.387, 0.78, 18.654], [6.38, 6.05, 18.479], [5.059, 7.849, 18.902], [9.951, 0.862, 21.035], [4.961, 4.429, 18.864], [0.26, 4.25, 15.266], [0.243, 0.447, 11.302], [2.873, 1.059, 13.694], [8.485, 5.361, 12.185], [5.922, 4.934, 14.756], [2.239, 8.706, 11.602], [9.413, 1.92, 13.686], [2.96, 5.059, 15.223], [3.647, 4.657, 17.003], [0.679, 9.484, 14.916], [3.741, 10.668, 12.224], [6.266, 3.025, 14.972], [5.193, 1.9, 13.696], [1.93, 6.811, 11.234], [0.792, 0.527, 13.428], [1.973, 2.877, 10.549], [7.654, 9.157, 14.553], [7.761, 6.211, 16.21], [7.29, 9.39, 12.684]]}, "run_times": ["melt and quench of 2 cells with the learned potential PET-MAD, 64 runs (164 atoms): 3,988 to 5,623 s each on 4 vCPUs (AMD EPYC).", "r²SCAN relaxation, 127 runs (164 atoms): 100 to 1,087 s each on 16 vCPUs (AMD EPYC, Intel Xeon).", "HSE06 single point, 4 runs (164 atoms): 388 to 533 s each on 16 vCPUs (AMD EPYC)."]}